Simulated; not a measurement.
{"formula": "In4Se3", "space_group": "Pnnm", "property": "the elastic constants, and the bulk, shear and Young's moduli, in a hybrid", "method": {"name": "small strains in a hybrid, starting from the crystal as relaxed in HSEsol", "program": "dft", "run_in": "HSEsol", "as_run": ["The DFT code strained the relaxed crystal in HSEsol. Its stresses are corrected for a coarse k-mesh by runs of r²SCAN."], "by_quantity": ["bulk modulus: HSEsol, Hill's mean"], "in_general": "The crystal is strained slightly along each independent direction, in the hybrid that relaxed it and its own magnetic order. Each cell's atoms are relaxed on a coarse k-mesh, and r²SCAN's change of stress on a fine one corrects for that, except in a magnetic or correlated insulator, or where a strain nearly closes r²SCAN's gap. The moduli are Hill's means at 0 K. The DFT code relaxes the crystal and each strained cell's atoms, and gives the stresses. Our own scripts combine them and fit the constants."}, "notes": ["The DFT code strained the relaxed crystal in HSEsol. Its stresses are corrected for a coarse k-mesh by runs of r²SCAN."], "values": {"bulk_modulus_in_GPa": 32, "shear_modulus_in_GPa": 18, "Young's_modulus_in_GPa": 46}, "structure": {"cell": {"a": 12.284, "b": 15.239, "c": 4.075}, "sites": [["In", "4g", 0.0276, 0.187, 0], ["In", "4g", 0.1043, 0.4235, 0], ["In", "4g", 0.1448, 0.033, 0], ["In", "4g", 0.1579, 0.709, 0], ["Se", "4g", 0.3428, 0.4255, 0], ["Se", "4g", 0.3495, 0.0961, 0], ["Se", "4g", 0.3577, 0.7697, 0]], "relaxed_in": "HSEsol", "starting_structure": "a calculated one from the Materials Project"}, "notes_on_the_results": {"notes": ["Elastic constants in GPa (atoms relaxed under strains of about 1%, x along a and y in the plane of a and b): C₁₁ = 63.9, C₁₂ = 16.3, C₁₃ = 20.6, C₂₂ = 34.9, C₂₃ = 30.5, C₃₃ = 69.2, C₄₄ = 27.9, C₅₅ = 18.1, C₆₆ = 19.6.", "A polycrystal, by Hill's mean: bulk modulus 31.6 GPa, shear modulus 18.2 GPa, Young's modulus 45.9 GPa, Poisson's ratio 0.26.", "Held at HSEsol's lattice and not its own, and with its atoms relaxed, r²SCAN gives a bulk modulus of 38.8 GPa and a shear modulus of 19.2 GPa."]}, "run_times": {"this_calculation": ["r²SCAN relaxation in a fixed cell for the elastic constants, 7 runs (28 atoms, 84 k-points): from 98 s to 3.1 min (both of those: 7 steps) on 16 vCPUs (AMD EPYC), summing to 14 min.", "HSEsol relaxation in a fixed cell for the elastic constants, 6 runs (28 atoms, 4 k-points): from 7.9 min (5 steps) to 17 min (6 steps) on 16 vCPUs, summing to 73 min.", "r²SCAN single point for the elastic constants, 6 runs (28 atoms, 4 k-points): 9 to 14 s each on 4 vCPUs (AMD EPYC), summing to 79 s.", "r²SCAN single point for the elastic constants, 6 runs (28 atoms, 84 k-points): 16 to 33 s each on 16 vCPUs, summing to 2.4 min.", "Together these used 24 vCPU-hours."]}}